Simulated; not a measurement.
{"formula": "C4H10N2S", "space_group": "P2_1/c", "property": "orbital make-up of the electronic states", "method": {"name": "r²SCAN+rVV10, with Löwdin's projections of the states", "program": "our DFT code", "known_error": "In our tests on 61 crystals, our DFT code and VASP agreed within 0.05 eV on a centre and 1 point on a share nine times in ten, but another choice of orbitals often changes a share by 10 to 60% of itself, and typically moves a centre by 0.1 eV, or by 0.3 for an early metal's d and 0.7 for a metal's p."}, "notes": ["Our DFT code projects the states on free atoms' orbitals, made orthogonal by Löwdin's method, and our own script averages over energy, so counts and shares are approximate.", "A shell's centre is the mean energy of the middle 80% of its filled states, over all its element's atoms, and its marks are the means around their 10% and 90% points. Its count includes its share of the bonds, so a formally empty shell has one too.", "What a shell has below the lowest energy that is counted, as in the 2s bands of N, O and F, is left out, so its count can be short.", "Energies are from the valence-band top, and states are counted down to −12 eV. A shell may have gaps between its marks, so its centre is a mean and needn't be a level. Weight in a distant band can pull a mark far out, and the centre too.", "The shares of the highest filled and the lowest empty state are means over any states that are degenerate with them. Those within 0.3 eV can differ, since a flatter band nearby can outweigh that state.", "The rest of the states lies in shells that aren't named, such as most elements' outer s, or in no orbital, as between the atoms.", "The remaining notes are on the crystal's structure and ground state.", "In a crystal of molecules, the gap in r²SCAN+rVV10 was typically 35 to 45% narrower than by G₀W₀ in our tests."], "structure": {"cell": {"a": 4.841, "b": 11.53, "c": 11.12, "beta": 105.22}, "sites": [["C", "4e", 0.0071, 0.1364, 0.3275], ["C", "4e", 0.0761, 0.0939, 0.1161], ["C", "4e", 0.3164, 0.243, 0.7379], ["C", "4e", 0.3844, 0.6253, 0.8631], ["H", "4e", 0.0284, 0.644, 0.467], ["H", "4e", 0.0666, 0.5241, 0.3733], ["H", "4e", 0.0958, 0.7122, 0.1443], ["H", "4e", 0.1532, 0.5696, 0.2074], ["H", "4e", 0.1651, 0.1032, 0.4095], ["H", "4e", 0.1996, 0.6257, 0.7818], ["H", "4e", 0.272, 0.0547, 0.1029], ["H", "4e", 0.3121, 0.6353, 0.9476], ["H", "4e", 0.3642, 0.2317, 0.0604], ["H", "4e", 0.492, 0.5415, 0.8654], ["N", "4e", 0.1383, 0.1657, 0.2278], ["N", "4e", 0.4248, 0.2209, 0.6405], ["S", "4e", 0.4058, 0.1578, 0.8672]], "relaxed_in": "r²SCAN+rVV10", "starting_structure": "a measured one from the Crystallography Open Database"}, "values": {"filled_shells": {"C 2p": {"electrons_per_atom": 2.8, "centre_eV": -5.64, "lower_mark_eV": -8.3, "upper_mark_eV": -3.8}, "H 1s": {"electrons_per_atom": 0.6, "centre_eV": -5.56, "lower_mark_eV": -8.6, "upper_mark_eV": -2.9}, "N 2p": {"electrons_per_atom": 3.3, "centre_eV": -5.21, "lower_mark_eV": -9.4, "upper_mark_eV": -0.7}, "S 3p": {"electrons_per_atom": 4.5, "centre_eV": -1.23, "lower_mark_eV": -4.7, "upper_mark_eV": -0.2}}, "shares_within_0.3_eV_of_the_valence_band_top_percent": {"S 3p": 79, "N 2p": 12, "C 2p": 4, "H 1s": 3, "the rest": 2}, "shares_within_0.3_eV_of_the_conduction_band_bottom_percent": {"C 2p": 44, "N 2p": 25, "S 3p": 12, "H 1s": 10, "the rest": 10}, "shares_of_the_highest_filled_state_percent": {"S 3p": 83, "N 2p": 10, "C 2p": 3, "H 1s": 2, "the rest": 2}, "shares_of_the_lowest_empty_state_percent": {"C 2p": 43, "N 2p": 24, "S 3p": 12, "H 1s": 11, "the rest": 11}}, "ground_state": {"method": "r²SCAN+rVV10", "program": "our DFT code", "energy_above_hull_meV_per_atom": 131, "magnetic_order": "none"}, "run_times": {"this_property": ["Our DFT code, r²SCAN+rVV10 single point with density of states (68 atoms, 54 k-points, 360-point k-mesh for the density of states): 90 s on 16 vCPUs (AMD EPYC)."]}}